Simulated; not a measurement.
{"formula": "Cu2GeSe3", "space_group": "Cc", "property": "self-trapping of a carrier as a small polaron", "of": {"carrier": "electron"}, "method": {"name": "r²SCAN supercell at one k-point, searched from several distortions in PBEsol, with the carrier's self-interaction avoided by taking its energy from an orbital of the distorted, neutral cell and its forces from a run with a twentieth of it, and corrected for the cell's size", "program": "VASP 6.6.1, with our DFT code for the permittivities, and pydefect 0.10.1 for the correction", "known_error": "In 34 cases in oxides and halides, of which only three were free holes, it agreed with measurement on whether a carrier traps itself."}, "notes": ["The remaining notes are on the crystal's structure and ground state.", "r²SCAN puts Cu's and Ag's filled d levels too high, so such a compound's gap is typically 0.6 to 1.1 eV too narrow, and can close."], "caution": "Some of these results are doubtful; see the notes after them.", "values": {"trapping_energy_eV": null}, "structure": {"cell": {"a": 6.784, "b": 11.822, "c": 6.826, "beta": 109.16}, "sites": [["Cu", "4a", 0, 0.0842, 0], ["Cu", "4a", 0.0117, 0.2521, 0.5025], ["Ge", "4a", 0.0228, 0.4129, 0.0196], ["Se", "4a", 0.3798, 0.0847, 0.1314], ["Se", "4a", 0.3851, 0.2498, 0.6321], ["Se", "4a", 0.3931, 0.4151, 0.1281]], "relaxed_in": "r²SCAN", "starting_structure": "a measured one from the Crystallography Open Database"}, "ground_state": {"method": "r²SCAN", "program": "our DFT code", "energy_above_hull_meV_per_atom": 12, "magnetic_order": "none"}, "notes_on_the_results": {"notes": ["The supercell has 48 atoms, and its images lie 10.4 Å apart. In that cell, at one mean-value k-point, away from Γ, VASP relaxed four starting distortions with PBEsol. In r²SCAN, at that k-point, the undistorted cell's lowest empty orbital is 52% on Se, 26% on Cu and 22% on Ge, counting only what lies within spheres about the atoms, which would miss much of it if it is s-like. The electron's level is the energy of the lowest empty orbital of the distorted, neutral cell.", "Self-trapping energy: not settled, since from one starting structure its level reached the other band edge, which a semilocal gap puts too near, and the method can't follow it there.", "No starting structure that finished left the electron localised."]}, "run_times": {"this_property": ["Our DFT code, r²SCAN single point (12 atoms, 36 k-points): 11 s on 4 vCPUs (Intel Xeon 6975P-C).", "Our DFT code, r²SCAN DFPT permittivity and Born charges with their ground state (12 atoms, 36 k-points): 4.6 min on 16 vCPUs (AMD EPYC).", "Our DFT code, r²SCAN DFPT Γ-point phonons with their ground state (12 atoms, 36 k-points): 34 min on 16 vCPUs (AMD EPYC)."]}}